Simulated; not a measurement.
{"formula": "SrGa2Ge2O8", "space_group": "P2_1/c", "property": "point defect", "of": {"defect": "Sb on Ge's site", "site": ["Ge", "4e", 0.4411, 0.6986, 0.0575]}, "method": {"name": "HSE06 supercell at one k-point, with the atoms held where r²SCAN left them after a search in PBEsol, and corrected for its size", "program": "VASP 6.6.1, with our DFT code for the band gap and the permittivities, and pydefect 0.10.1 for the correction", "known_error": "Twenty donors' levels were 0.13 eV from measured ones on average, but the eight deeper than 0.1 eV were 0.3 off and the worst 1.2."}, "notes": ["Charges from +1 to −1 were calculated, in a supercell of 104 atoms whose images lie 12.5 Å apart. There, at one mean-value k-point, away from Γ, VASP relaxed twelve defect structures with PBEsol, and then, with r²SCAN, the best at each charge that the defect held. A relaxation stops, often at its first step in the second functional, once it is predicted to gain under 4 meV more in the first or 8 meV in the second, and that gain is counted. One that runs out of steps may have up to 50 meV left. The size correction (after Kumagai and Oba) uses a static permittivity of 7.0 to 7.6 by axis. Of two sites it is on the one that is lowest at a charge of +1, by 0.10 eV in PBEsol. Its other charges were started only there, and on another site its levels may differ.", "Only the nearest neighbours are listed, so longer bonds may be left out.", "The remaining notes are on the crystal's structure and ground state.", "The gap in r²SCAN is typically 20 to 30% too narrow, by our tests."], "caution": "Some of these results are doubtful; see the notes after them.", "values": {"host_band_gap_eV": 5.15, "stable_charges": [1, 0, -1], "transition_levels": [{"charges": "+1/0", "above_valence_band_eV": 3.7, "below_conduction_band_eV": 1.45}, {"charges": "0/-1", "above_valence_band_eV": 4.01, "below_conduction_band_eV": 1.14}]}, "structure": {"cell": {"a": 8.592, "b": 9.694, "c": 9.214, "beta": 90.51}, "sites": [["Sr", "4e", 0.2499, 0.0869, 0.1152], ["Ga", "4e", 0.069, 0.6934, 0.0532], ["Ga", "4e", 0.4329, 0.0762, 0.7348], ["Ge", "4e", 0.0618, 0.0799, 0.7428], ["Ge", "4e", 0.4411, 0.6986, 0.0575], ["O", "4e", 0.0166, 0.0789, 0.3089], ["O", "4e", 0.0666, 0.6271, 0.6183], ["O", "4e", 0.0697, 0.1976, 0.6001], ["O", "4e", 0.2448, 0.075, 0.8292], ["O", "4e", 0.2614, 0.6348, 0.0022], ["O", "4e", 0.4243, 0.1981, 0.5843], ["O", "4e", 0.433, 0.6296, 0.6174], ["O", "4e", 0.4809, 0.0917, 0.3055]], "relaxed_in": "r²SCAN", "starting_structure": "a measured one from the Crystallography Open Database"}, "ground_state": {"method": "r²SCAN", "program": "our DFT code", "energy_above_hull_meV_per_atom": 0, "magnetic_order": "none"}, "notes_on_the_results": {"notes": ["VASP then ran HSE06 on three of the defect's structures and on the perfect cell, with the atoms held. Those are the states that were stable in r²SCAN or might become so, and the hybrid hasn't tested any other charge. The valence-band top is the perfect cell's highest level, moved by r²SCAN's step from its k-point to the true top, and the gap of 5.1 eV is HSE06's by our DFT code.", "As the Fermi level rises through the gap, the defect's charge goes from +1 to 0, then −1. (+1/0) lies 3.70 eV above the valence-band top and 1.45 eV below the conduction-band bottom. (0/−1) lies 4.01 eV above the valence-band top and 1.14 eV below the conduction-band bottom.", "Counting from the valence-band top, the study from r²SCAN's energies, in the same gap, has (+1/0) at 3.49 eV; (0/−1) at 3.89 eV.", "At a charge of +1, it has 4 O at 1.88 Å, where Ge had 4 O at 1.74 to 1.76 Å. At a charge of 0, with one unpaired electron and 95% of the atoms' spin on three O and one Sb, it has 4 O at 1.93 to 1.99 Å, where Ge had 4 O at 1.74 to 1.76 Å. At a charge of −1, it has 4 O at 1.99 to 2.09 Å, where Ge had 4 O at 1.74 to 1.76 Å, and lies 0.4 Å off the site, and 2 O atoms have moved 0.6 to 0.7 Å off their sites.", "HSE06 often makes so wide a gap too narrow, by a few tenths of an eV or, in the widest, by over 2 eV, so levels may lie further from one edge or both than is given, and one just inside the true gap may be missed."]}, "run_times": {"this_property": ["Our DFT code, r²SCAN single point (52 atoms, 16 k-points): 18 s on 16 vCPUs (AMD EPYC).", "Our DFT code, HSE06 single point (52 atoms, 8 k-points): 2.4 min on 32 vCPUs (AMD EPYC).", "Our DFT code, r²SCAN single point with band energies (52 atoms, 36 k-points, bands at 4 k-points): 25 s on 16 vCPUs (AMD EPYC).", "Our DFT code, r²SCAN DFPT Γ-point phonons, permittivity and Born charges with their ground state (52 atoms, 16 k-points, further k-points of its own for the field's response): 5.2 min on 16 vCPUs (AMD EPYC).", "pydefect, finite-size charge corrections, 13 runs: 2 to 3 s each on 4 vCPUs (AMD EPYC), summing to 28 s.", "Its runs, timed or not, include those on the perfect crystal, and the semilocal search for the defect's structures."]}}